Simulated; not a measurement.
{"formula": "BaZn2SnGe", "space_group": "I4mm", "property": "optical response and colour of a metal", "method": {"name": "r²SCAN", "program": "dft", "known_error": "In our tests on 21 metals, its reflectance near 633 nm missed the measured one by 4 percentage points in the median, but by 19 to 28 in copper, TiN and AuAl₂, and in an earlier test by 38 in VN."}, "notes": ["The spectrum is that of independent particles, without local fields or spin–orbit coupling. The free electrons' damping isn't calculated, but taken as 0.1 eV. The transitions between bands are smeared by 0.1 eV, and their lifetimes, which would smooth peaks and dips, are left out.", "A reflectance is a flat surface's at normal incidence, and the colour is that of its mirror reflection in daylight. They and ε are means over polarisations. The film is free-standing and has that mean ε, and the sunlight is AM1.5G. The sphere is far smaller than the wavelength, and a value for a range is a mean over photon energy.", "The lowest plasmon is taken as the first energy at which ε₁ rises through zero with an ε₂ under 2, or under 5 if that zero is sharp. The strongest peak of energy loss can lie far higher. Over 8 eV ε₁ often grazes zero, so the plasmon can be many eV wide, and another zero could have counted. Its energy hasn't been tested against measurement."], "structure": {"cell": {"a": 4.681, "c": 10.848}, "sites": [["Ba", "2a", 0, 0, 0], ["Zn", "4b", 0, 0.5, 0.2396], ["Sn", "2a", 0, 0, 0.3716], ["Ge", "2a", 0, 0, 0.6244]], "relaxed_in": "r²SCAN", "starting_structure": "a calculated one from the Open Quantum Materials Database"}, "values": {"unscreened_plasma_energy_of_free_electrons_eV": 3.44, "least_unscreened_plasma_energy_over_polarisations_eV": 2.66, "polarisation_of_plasmon_and_onset": "across c", "lowest_plasmon_eV": 12.12, "interband_onset_eV": null, "reflectance_percent": {"450 nm": 59, "550 nm": 52, "633 nm": 54, "650 nm": 54}, "permittivity_at_633_nm": {"ε1": 3.8, "ε2": 24}, "interband_ε2": {"0.5 eV": 21, "0.75 eV": 15, "1 eV": 19, "1.25 eV": 21, "1.5 eV": 25, "2 eV": 23, "3 eV": 17, "5 eV": 6.0}, "colour_CIELAB": {"L*": 78, "a*": 1, "b*": -5, "C*": 5}, "sunlight_absorbed_by_an_opaque_piece_percent": 45, "daylight_through_a_10_nm_film_percent": 19, "width_of_hyperbolic_range_eV": 0.0, "absorption_of_a_small_sphere_in_water_um2_per_um3": {"400 to 700 nm": 12, "700 to 1350 nm": 4.6}, "mean_interband_ε2_from_800_to_2500_nm": 20}, "ground_state": {"method": "r²SCAN", "program": "dft", "energy_above_hull_meV_per_atom": 23, "magnetic_order": "none"}, "notes_on_the_results": {"notes": ["The free electrons' plasma energy is 3.44 eV (3.8 across c and 2.7 along c). The plasmon is given for light polarised across c, where the crystal conducts best. That polarisation's ε₁ first rises through zero at 0.91 eV, but with an ε₂ of 20 that is too damped to count as a plasmon. The lowest zero that is sharp, or has little loss, is the plasmon at 12.12 eV.", "Up to 8 eV, the mean ε₂ of the transitions between bands has a local peak of 28 at 1.7 eV. For light polarised across c, the ε₂ of the transitions between bands is already over 1 at 0.3 eV, the lowest energy that is looked at, so no onset is given. A clear window, in which it stays under 1 just above the plasmon, is looked for only where the plasmon lies under 5 eV.", "At 633 nm, depending on the polarisation, it reflects 51% across c and 59% along c, a contrast of 8 points.", "The absorption of a small sphere of it in water has no strong, clear peak between 0.5 and 5 eV, but rises to 85 μm² per μm³ by 5 eV. The sphere's plasmon needs ε₁ near −3.5 and a small ε₂.", "From 0.49 eV to 0.90 eV, ε₁ is negative for one polarisation and positive for another, and that is the widest of several such stretches. But to count as hyperbolic it has to be larger in size than ε₂ in both, and no such range is 0.05 eV wide. Within that stretch it comes nearest at 0.61 eV, where ε is −28 + 27i across c and 12 + 13i along c."]}, "run_times": {"this_property": ["r²SCAN single point with independent-particle optics (5 atoms, 512 k-points, 72 bands, k·p interpolation between the k-points): 53 s on 4 vCPUs (AMD EPYC)."]}}